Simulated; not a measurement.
{"material": "P-3m1 NiTe₂(0001) on C2/m Ni₃Sn₄(20-1)", "family": "joints between two conductors", "design": {"substrate": "Ni3Sn4", "film": "NiTe2", "fit": 1}, "method": "One abrupt interface between two stoichiometric slabs in vacuum, at 0 K, with the film strained to the substrate. Indices are on the axes of each space group's standard setting. Each crystal was relaxed beforehand in r²SCAN+rVV10 in VASP. The learned potential PET-MAD ranked its faces and endings, and with D3 chose the arrangement, and but for magnetic metals and some other magnets set the film's thinning and inner displacements and each slab's far face, which DFT holds as they are. r²SCAN+rVV10 in our DFT code (PAW, 480 eV, dipole correction) relaxed up to 6 Å on each side of the interface, and the same atoms of each slab alone, for up to three pairs of endings. The values are those of the pair with the highest work of separation less the cost of its two cuts, which is the potential's less what the bare slabs gain in DFT.", "check_against_measurements": {"summary": "The works were compared with published values for 30 pairs. The 6 pairs of solid elements, whose values rest on estimated surface energies, were 0.27 J/m² off (root mean square), but the 24 of a metal on a carbide, nitride or boride, mostly measured as liquid drops and then raised by 28% (the median by which the solid metals' calculated surface energies exceed their liquids' measured surface tensions), were 1.3 J/m² too high on average, and their differences hardly beat predicting none (1.15 against 1.26 J/m²). The work functions of 41 faces, nearly all of elements, were 0.31 eV off, and 0.11 eV too low on average. Works between other compounds, and the distance, are unchecked. About a fifth of the library was added after this comparison: most of its magnets, ordered alloys and semimetals, every crystal of over 24 atoms, and those with Pr, Nd or a noble gas.", "properties": {"work of separation": {"bar": "missed, with an error in a change of 1.18 J/m², against a bar of 0.45 and 1.44 for predicting no change", "least_change_taken_as_resolved": "1.45 J/m²"}, "contact potential": {"bar": "missed, with an error in a change of 0.41 eV, against a bar of 0.30 and 0.82 for predicting no change", "least_change_taken_as_resolved": "0.45 eV"}}}, "warnings": ["Nothing tests how far the two crystals would react in time, or whether this interface could be grown. Other faces, endings or oxygen contents can give very different values."], "substrate": {"formula": "Ni3Sn4", "space_group": "C2/m", "lattice_lengths_A": [12.135, 4.041, 5.201], "face": "(20-1)", "cells_in_the_ending": 1, "outer_planes_before_relaxing": "Sn, Ni at 0.3 Å, Ni at 0.7 Å, Ni at 1.2 Å", "on_the_relaxed_bare_face": "each element's outermost atom lies at a depth of 0.0 Å for Sn and 0.5 Å for Ni", "bare_work_function_eV": 4.43}, "film": {"formula": "NiTe2", "space_group": "P-3m1", "lattice_lengths_A": [3.849, 3.849, 5.288], "face": "(0001)", "cells_in_the_ending": 1, "outer_planes_before_relaxing": "Te, Ni at 1.3 Å, Te at 2.6 Å", "on_the_relaxed_bare_face": "each element's outermost atom lies at a depth of 0.0 Å for Te and 1.2 Å for Ni", "note": "The lattice lengths are the unstrained crystal's, and the bare levels the strained film's.", "bare_work_function_eV": 4.73}, "fit": "4 cells of NiTe₂(0001) on 2 of Ni₃Sn₄(20-1), with [11-20] along [010], in 55.6 Å² and 78 atoms; the film is strained by +5.0% and +3.2% in the plane and −5.6% along its normal", "values": {"work_of_separation_J_per_m2": 1.24, "shortest_distance_across_A": 2.54, "contact_potential_eV": 0.3}, "standard_errors": {}, "definitions": {"work_of_separation_J_per_m2": "The energy to part the interface into two relaxed slabs, with the film still strained.", "shortest_distance_across_A": "The shortest distance between an atom of the substrate and one of the film.", "contact_potential_eV": "The film's work function less the substrate's, on the bare faces that join."}, "search": ["the learned potential PET-MAD, with D3's dispersion, relaxed 48 placings of 3 pairs of endings, and has a work of separation of 1.32 J/m² for this one", "Ni₃Sn₄ ends, before relaxing and in one cell of its face, in Sn, Ni at 0.3 Å, Ni at 0.7 Å, Ni at 1.2 Å", "NiTe₂ ends, before relaxing and in one cell of its face, in Te, Ni at 1.3 Å, Te at 2.6 Å"], "other_endings": ["in the same DFT with Ni₃Sn₄ ending in Sn, Sn at 1.3 Å, Ni at 1.7 Å, Ni at 2.1 Å (the cut goes through a plane of Sn₂, and leaves it partly filled, with Sn), which ranks 0.45 J/m² behind: contact potential +0.33 eV and work of separation 0.81 J/m², with a bare work function of 4.40 eV for Ni₃Sn₄ and Te–Sn nearest across (its joined cell's furthest atom, of Sn, moved 0.51 Å)", "in the same DFT with Ni₃Sn₄ ending in Sn₂, Sn at 1.6 Å, Ni at 1.9 Å, Ni at 2.4 Å, which ranks 0.49 J/m² behind: contact potential +0.01 eV and work of separation 0.77 J/m², with a bare work function of 4.72 eV for Ni₃Sn₄ and Te–Sn nearest across (its joined cell's furthest atom, of Sn, moved 0.43 Å)"], "bonding": "shortest distance across 2.54 Å (Te–Ni, the film's atom first); contacts within 1.17 times their covalent radii and 0.7 Å of both atoms' shortest: Te–Ni 10.8 per nm² at 2.54–2.87 Å, Te–Sn 7.2 per nm² at 2.94–3.24 Å", "structure": {"cell_A": [[4.041, 0.0, 0.0], [0.0, 13.759, 0.0], [0.0, 0.0, 40.32]], "symbols": "Sn Sn Sn Ni Ni Ni Sn Sn Sn Sn Ni Ni Ni Sn Sn Sn Sn Ni Ni Ni Sn Sn Sn Sn Ni Ni Ni Sn Sn Sn Sn Ni Ni Ni Sn Sn Sn Sn Ni Ni Ni Sn Te Ni Te Te Ni Te Te Ni Te Te Ni Te Te Ni Te Te Ni Te Te Ni Te Te Ni Te Te Ni Te Te Ni Te Te Ni Te Te Ni Te", "substrate_atoms": 42, "positions_from_the_learned_potential_A": [[2.02, 2.36, 6.97], [4.04, 4.74, 7.19], [2.02, 6.81, 8.54], [2.02, 4.16, 8.95], [2.02, 1.39, 9.31], [0.0, 5.6, 9.8], [0.0, 2.89, 9.94], [2.02, 5.07, 11.4], [2.02, 0.52, 11.67], [4.04, 2.7, 12.97], [2.02, 6.85, 13.3], [2.02, 4.15, 13.72], [2.03, 1.4, 14.16], [4.04, 5.59, 14.47], [0.03, 0.85, 15.83], [2.05, 3.25, 16.02], [4.0, 5.4, 17.46], [0.06, 2.75, 17.61], [0.09, 13.74, 18.26], [2.0, 4.1, 18.62], [2.14, 1.52, 18.67], [4.04, 9.24, 6.97], [2.02, 11.62, 7.19], [4.04, 13.69, 8.54], [0.0, 11.04, 8.95], [0.0, 8.27, 9.31], [2.02, 12.48, 9.8], [2.02, 9.77, 9.94], [0.0, 11.95, 11.4], [4.04, 7.4, 11.67], [2.02, 9.58, 12.97], [4.04, 13.73, 13.3], [0.0, 11.03, 13.72], [4.04, 8.28, 14.14], [2.02, 12.47, 14.53], [2.0, 7.72, 15.78], [4.0, 10.12, 15.98], [2.03, 12.22, 17.6], [1.95, 9.58, 17.52], [1.96, 6.88, 18.23], [4.0, 10.94, 18.44], [3.97, 8.39, 18.62], [3.27, 8.12, 33.35], [1.25, 9.26, 32.1], [1.25, 6.96, 30.9], [3.27, 8.07, 28.3], [1.25, 9.21, 27.07], [1.25, 6.92, 25.83], [3.45, 8.01, 23.31], [1.4, 9.21, 22.07], [1.62, 6.94, 20.78], [1.25, 4.68, 33.35], [3.27, 5.82, 32.1], [3.27, 3.52, 30.9], [1.25, 4.63, 28.3], [3.27, 5.77, 27.07], [3.27, 3.48, 25.83], [1.54, 4.49, 23.1], [3.61, 5.75, 21.97], [0.02, 3.78, 20.29], [3.27, 1.24, 33.35], [1.25, 2.38, 32.1], [1.25, 0.08, 30.9], [3.27, 1.19, 28.3], [1.25, 2.33, 27.07], [1.25, 0.04, 25.83], [3.05, 1.2, 23.25], [1.07, 2.19, 22.04], [0.94, 13.69, 20.83], [1.25, 11.56, 33.35], [3.27, 12.7, 32.1], [3.27, 10.4, 30.9], [1.25, 11.51, 28.3], [3.27, 12.65, 27.07], [3.27, 10.36, 25.83], [1.16, 11.45, 23.39], [3.09, 12.62, 22.17], [3.42, 10.42, 20.84]], "relaxed_positions_A": [[2.02, 2.36, 6.97], [4.04, 4.74, 7.19], [2.02, 6.81, 8.54], [2.02, 4.16, 8.95], [2.02, 1.39, 9.31], [0.0, 5.6, 9.8], [0.0, 2.89, 9.94], [2.02, 5.07, 11.4], [2.02, 0.52, 11.67], [4.04, 2.7, 12.97], [2.02, 6.85, 13.3], [2.02, 4.15, 13.72], [2.03, 1.42, 14.14], [4.04, 5.61, 14.5], [0.02, 0.86, 15.83], [2.05, 3.25, 16.03], [4.0, 5.41, 17.48], [0.06, 2.73, 17.62], [0.08, 13.75, 18.29], [1.99, 4.11, 18.64], [2.13, 1.53, 18.69], [4.04, 9.24, 6.97], [2.02, 11.62, 7.19], [4.04, 13.69, 8.54], [0.0, 11.04, 8.95], [0.0, 8.27, 9.31], [2.02, 12.48, 9.8], [2.02, 9.77, 9.94], [0.0, 11.95, 11.4], [4.04, 7.4, 11.67], [2.02, 9.58, 12.97], [4.04, 13.73, 13.3], [0.0, 11.03, 13.72], [4.04, 8.3, 14.11], [2.02, 12.49, 14.56], [2.0, 7.74, 15.78], [4.0, 10.14, 15.99], [2.03, 12.22, 17.63], [1.95, 9.56, 17.54], [1.97, 6.87, 18.25], [4.0, 10.95, 18.47], [3.98, 8.4, 18.62], [3.26, 8.1, 33.38], [1.24, 9.23, 32.14], [1.24, 6.93, 30.93], [3.26, 8.05, 28.33], [1.24, 9.19, 27.1], [1.24, 6.89, 25.87], [3.48, 7.99, 23.38], [1.4, 9.2, 22.11], [1.62, 6.93, 20.8], [1.24, 4.66, 33.38], [3.26, 5.79, 32.14], [3.26, 3.49, 30.93], [1.24, 4.61, 28.33], [3.26, 5.75, 27.1], [3.26, 3.45, 25.87], [1.55, 4.48, 23.14], [3.62, 5.75, 21.98], [-0.02, 3.79, 20.28], [3.26, 1.22, 33.38], [1.24, 2.35, 32.14], [1.24, 0.06, 30.93], [3.26, 1.17, 28.33], [1.24, 2.31, 27.1], [1.24, 0.01, 25.87], [3.04, 1.2, 23.26], [1.07, 2.19, 22.03], [0.93, 13.66, 20.84], [1.24, 11.54, 33.38], [3.26, 12.67, 32.14], [3.26, 10.37, 30.93], [1.24, 11.49, 28.33], [3.26, 12.63, 27.1], [3.26, 10.33, 25.87], [1.18, 11.43, 23.45], [3.09, 12.6, 22.18], [3.41, 10.39, 20.87]], "largest_force_eV_per_A": 0.011}, "run_times": ["structure search with the learned potential PET-MAD and D3 (78 atoms): 144 s on 16 vCPUs (AMD EPYC).", "r²SCAN+rVV10 relaxation of a slab in our DFT code, 7 runs (36 to 78 atoms): 41 to 337 s each on 16 vCPUs (AMD EPYC, Intel Xeon).", "r²SCAN+rVV10 single point of a slab in our DFT code, 7 runs (36 to 78 atoms): 46 to 188 s each on 16 vCPUs (Intel Xeon)."]}